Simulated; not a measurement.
{"formula": "Ca3Ni3(AsO4)4", "space_group": "P2_1/c", "property": "refractive index and optical absorption", "method": {"name": "r²SCAN+U by independent particles, moved to HSE06's gap, without excitons, local fields, phonons or spin–orbit coupling", "program": "dft", "known_error": "We have no test on magnets, and in our tests on 54 other crystals with direct gaps over 1.2 eV, it missed the refractive index measured below the gap by 3% on average."}, "notes": ["In a magnet one shift for all transitions is crude, and those within an ion's own shell, which colour many such crystals, are missing.", "The onsets share the error of HSE06's gap. In our tests on 44 magnetic insulators of 3d metals, HSE06 missed the measured gap, mostly an edge of absorption, by 0.7 eV on average, and was usually too wide.", "The remaining notes are on the crystal's structure and ground state.", "In our tests on oxides of divalent Mn or Ni, the gap in r²SCAN with a U was mostly too narrow, by up to 1.8 eV.", "r²SCAN+U can choose the wrong magnetic order, or give one to a crystal that really has none."], "structure": {"cell": {"a": 8.878, "b": 5.052, "c": 16.994, "beta": 115.63}, "sites": [["Ca", "2a", 0, 0, 0], ["Ca", "4e", 0.3071, 0.0297, 0.2712], ["Ni", "2d", 0.5, 0, 0.5], ["Ni", "4e", 0.2043, 0.5311, 0.3771], ["As", "4e", 0.0431, 0.5195, 0.1569], ["As", "4e", 0.4368, 0.5281, 0.596], ["O", "4e", 0.0202, 0.645, 0.6405], ["O", "4e", 0.1029, 0.1347, 0.5891], ["O", "4e", 0.1401, 0.5929, 0.8472], ["O", "4e", 0.1972, 0.0319, 0.7591], ["O", "4e", 0.2604, 0.5894, 0.5056], ["O", "4e", 0.4098, 0.2184, 0.9136], ["O", "4e", 0.4273, 0.6312, 0.6863], ["O", "4e", 0.4878, 0.7164, 0.8981]], "relaxed_in": "r²SCAN+U (U = 2.4 eV on Ni)", "starting_structure": "a calculated one from the Materials Project"}, "values": {"refractive_index_at_long_wavelengths": 1.76, "electronic_permittivity": 3.09, "refractive_index_at_589_nm": 1.78, "refractive_index_at_589_nm_by_polarisation": {"at 15° from a": 1.77, "along b": 1.79, "at 11° from c": 1.8}, "birefringence_at_long_wavelengths": 0.03, "birefringence_at_589_nm": 0.031, "abbe_number": 44, "onset_of_direct_absorption_at_1_per_μm_eV": 4.18, "onset_above_band_gap_eV": 0.35, "onset_of_direct_absorption_at_10_per_μm_eV": 5.91, "direct_absorption_at_589_nm_per_μm": 0, "efficiency_of_an_ideal_solar_cell_0.5_μm_thick_by_direct_absorption_percent": 0.0}, "ground_state": {"method": "r²SCAN+U", "program": "dft", "energy_above_hull_meV_per_atom": 31, "magnetic_order": "antiferromagnetic"}, "notes_on_the_results": {"notes": ["Every transition is moved up by 1.22 eV, which makes the least direct gap 3.86 eV, as in HSE06. The band gap in HSE06 is 3.83 eV, and without phonons nothing is absorbed between the two.", "The transition across r²SCAN+U's least direct gap is forbidden or nearly so: its Kane energy 2|p|²/m is under 0.01 eV. The first transition at that point whose mean Kane energy is 1 eV or more lies 3.04 eV higher.", "Direct absorption that is under 1 per μm, but can still matter in a thick piece, begins at the least direct gap of 3.86 eV.", "Some polarisation reaches 1 per μm at 4.16 eV, and at 4.98 eV all of them do, a spread of 0.81 eV. The first polarisation lies at 48° from a and the last at 21° from c, 49° apart. In between, the strongest absorption falls back to 0.62 per μm, at 4.58 eV.", "Up to 11 eV, the mean ε₂, smoothed by 0.1 eV, has a peak of 3.3 at 10.3 eV."]}, "run_times": {"this_property": ["HSE06 single point with band energies, 2 runs (104 atoms, 4 k-points, bands at 3 k-points, spin-polarised): 3.0 to 4.3 min each on 32 vCPUs (AMD EPYC).", "PBEsol+U single point, 3 runs (104 atoms, 3 k-points, spin-polarised): 69 s to 3.4 min each on 4 vCPUs (Intel Xeon 6975P-C), summing to 6.0 min.", "PBEsol+U search for the lowest filling of the orbitals, with its SCF unconverged (104 atoms, 3 k-points, spin-polarised, light settings): 16 min on 4 vCPUs (Intel Xeon 6975P-C).", "r²SCAN+U single point with independent-particle optics (104 atoms, 30 k-points, 897 bands, k·p interpolation between the k-points, spin-polarised): 27 min on 16 vCPUs (Intel Xeon).", "r²SCAN+U single point with independent-particle optics (104 atoms, 30 k-points, 1 k-point for the optics, 278 empty bands, spin-polarised): 16 min on 32 vCPUs (Intel Xeon).", "Together these used 21 vCPU-hours."]}}